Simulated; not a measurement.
{"formula": "LaRuP2", "space_group": "P2_1/m", "property": "orbital make-up of the electronic states", "method": {"name": "r²SCAN, with Löwdin's projections of the states", "program": "our DFT code", "known_error": "In our tests on 61 crystals, our DFT code and VASP agreed within 0.05 eV on a centre and 1 point on a share nine times in ten, but another choice of orbitals often changes a share by 10 to 60% of itself, and typically moves a centre by 0.1 eV, or by 0.3 for an early metal's d and 0.7 for a metal's p."}, "notes": ["Our DFT code projects the states on free atoms' orbitals, made orthogonal by Löwdin's method, and our own script averages over energy, so counts and shares are approximate.", "A shell's centre is the mean energy of the middle 80% of its filled states, over all its element's atoms, and its marks are the means around their 10% and 90% points. Its count includes its share of the bonds, so a formally empty shell has one too.", "Energies are from the Fermi level, and states are counted down to −12 eV, or −17 for La 5d and P 3p. A shell may have gaps between its marks, so its centre is a mean and needn't be a level. Weight in a distant band can pull a mark far out, and the centre too.", "Densities of states are of both spins, and are converged to about 5%, except beside narrow peaks and in dips. Those at the Fermi level are averaged over about 0.1 eV, so beside a steep edge they take in its tail.", "The rest of the states lies in shells that aren't named, such as most elements' outer s, or in no orbital, as between the atoms. Most metals' empty p shells aren't projected on, so their neighbours' counts and shares take in part of that weight.", "The d shell of La is wide enough to take in part of the neighbours' states, so its weight in the filled states and at the Fermi level can be too high.", "The f shell of La is empty in the free atom, so its count is mixed in from other states, and its weight in the filled states and at the Fermi level depends much on the projection."], "structure": {"cell": {"a": 4.069, "b": 3.983, "c": 9.94, "beta": 93.04}, "sites": [["La", "2e", 0.212, 0.25, 0.2269], ["Ru", "2e", 0.7501, 0.25, 0.5007], ["P", "2e", 0.2651, 0.25, 0.6183], ["P", "2e", 0.6474, 0.25, 0.0066]], "relaxed_in": "r²SCAN", "starting_structure": "a calculated one from the Open Quantum Materials Database"}, "values": {"filled_shells": {"La 5d": {"electrons_per_atom": 2.0, "centre_eV": -3.13, "lower_mark_eV": null, "upper_mark_eV": -0.6}, "La 4f": {"electrons_per_atom": 0.2, "centre_eV": -2.02, "lower_mark_eV": -5.7, "upper_mark_eV": -0.4}, "Ru 4d": {"electrons_per_atom": 7.4, "centre_eV": -3.02, "lower_mark_eV": -6.1, "upper_mark_eV": -1.0}, "P 3p": {"electrons_per_atom": 3.4, "centre_eV": -3.97, "lower_mark_eV": -6.5, "upper_mark_eV": -1.4}}, "states_at_the_fermi_level_per_eV_per_atom": 0.42, "mean_states_per_eV_per_atom_in_ranges_from_the_fermi_level": {"−1.5 to 0 eV": 0.55, "−0.3 to 0 eV": 0.36, "0 to 0.3 eV": 0.38, "0 to 1.5 eV": 0.5}, "shares_at_the_fermi_level_percent": {"La 5d": 39, "Ru 4d": 27, "P 3p": 19, "La 4f": 5, "the rest": 10}, "states_at_the_fermi_level_per_eV_per_atom_of_its_element": {"La 5d": 0.66, "La 4f": 0.082, "Ru 4d": 0.45, "P 3p": 0.15}}, "ground_state": {"method": "r²SCAN", "program": "our DFT code", "energy_above_hull_meV_per_atom": 108, "magnetic_order": "none"}, "notes_on_the_results": {"notes": ["Part of La 5d lies far down, among the s bands, which pull its lower mark down to −9.2 eV, so that isn't given as a value.", "Within 1.5 eV of the Fermi level the density of states, per eV and atom and averaged over about 0.1 eV, is highest (1.07) at the upper end of that range. Within 1.5 eV of the Fermi level it is lowest (0.32) at −0.45 eV."]}, "run_times": {"this_property": ["Our DFT code, r²SCAN single point with density of states (8 atoms, 324 k-points, 1,904-point k-mesh for the density of states): 43 s on 16 vCPUs (Intel Xeon)."]}}